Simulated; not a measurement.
{"material": "β-Al₀.₅In₀.₅GaO₃/β-Al₀.₂₅In₀.₅Ga₁.₂₅O₃ on β-Al₀.₅In₀.₅GaO₃(001)", "family": "junctions of β-Ga₂O₃'s alloys", "design": {"substrate": "beta-Al0.5In0.5GaO3", "face": "001", "first": "beta-Al0.5In0.5GaO3", "second": "beta-Al0.25In0.5Ga1.25O3"}, "junction": "β-Al₀.₅In₀.₅GaO₃/β-Al₀.₂₅In₀.₅Ga₁.₂₅O₃ on β-Al₀.₅In₀.₅GaO₃(001)", "structure": "β-gallia", "substrate": "β-Al₀.₅In₀.₅GaO₃", "face": "(001)", "method": {"program": "dft", "version": "0.2.0 for most permittivities and relaxations of superlattices", "settings": "PAW at 520 eV. Each layer is relaxed in r²SCAN as a strained bulk crystal. Its band edges are those of a dielectric-dependent hybrid, which is PBE0 with its share of exact exchange set once to the inverse of the layer's electronic permittivity in r²SCAN. r²SCAN adds the shifts from a finer k-mesh and from spin–orbit coupling. The potentials at the atoms of an r²SCAN superlattice line up the two layers, whose middles are held while the interfaces relax, and the barriers are the mean of its two interfaces'."}, "check_against_measurements": {"summary": "The barrier for electrons was compared with 10 measured junctions of β-(Al,Ga)₂O₃ on β-Ga₂O₃ (Bhuiyan et al., 2020, 2021 and 2023; Wakabayashi et al., 2018), each a valence offset from photoemission plus measured gaps, with up to 52% Al, which was rounded to eighths. Its mean error was 0.07 eV in a value and 0.12 eV in a change between two junctions, but nine of the ten come from one laboratory and are uncertain by 0.15 to 0.2 eV, and four are on (100), which isn't offered here since its calculated value depends by up to 0.2 eV on where the alloy's cell is cut. The barrier for holes, on which the type of alignment rests, failed its check, and the face's effect, alloys with In or more Al, other substrates and the gaps are unchecked.", "properties": {"barrier for electrons": {"bar": "met", "least_change_taken_as_resolved": "0.2 eV"}}, "failed": {"barrier for holes": "an error in a change of 0.133 eV, against a bar of 0.06 and 0.125 for predicting no change"}}, "warnings": "An alloy is one small ordered cell, the interfaces are undoped, and the atoms don't vibrate. Whether a layer could be grown, or would relax its strain, separate or take another structure, is untested.", "definitions": "The barrier for electrons is the second layer's conduction edge less the first's, and that for holes is the first's valence edge less the second's. Of the four methods, the last is the result, and the only one that the check against measurements speaks of. The substrate only sets the lattice in the plane. Strain is positive under tension, against a lattice that in an alloy is interpolated linearly between calculated ones.", "barriers_from_the_first_layer_into_the_second_eV": {"r²SCAN": {"electrons": -0.123, "holes": 0.101}, "HSE06": {"electrons": -0.105, "holes": 0.1}, "dielectric-dependent hybrid": {"electrons": -0.13, "holes": 0.054}, "that hybrid with spin–orbit coupling": {"electrons": -0.13, "holes": 0.054}}, "calculated_alignment": "between straddling and staggered, as one barrier is under 0.1 eV", "layers": [{"material": "β-Al₀.₅In₀.₅GaO₃", "is_an_ordered_model_of_an_alloy": true, "strains_along_the_cell_vectors_in_the_plane_percent": [0.0, 0.0], "principal_strains_in_the_plane_percent": [0.0, 0.0], "strain_along_the_growth_percent": 0.39, "mean_bonds_A": {"In–O": 2.145, "Al–O": 1.975, "Ga–O in tetrahedra": 1.851}, "electronic_permittivity_r2scan": 3.63, "share_of_exact_exchange": 0.275, "orbitals_of_the_edges_r2scan": {"valence": {"O 2p": 0.985, "Ga 3d": 0.009}, "conduction": {"O 2s": 0.278, "O 2p": 0.084, "In 5s": 0.233, "In 5p": 0.011, "Al 3s": 0.076, "Ga 4s": 0.31, "Ga 4p": 0.006}}, "gap_eV": {"r²SCAN": 2.627, "HSE06": 3.698, "dielectric-dependent hybrid": 4.662, "that hybrid with spin–orbit coupling": 4.664}, "structure_before_relaxing_A": {"symbols": ["O", "O", "O", "O", "O", "O", "O", "O", "O", "O", "O", "O", "In", "Al", "In", "Al", "Ga", "Ga", "Ga", "Ga"], "cell": [[12.506, 0.0, 0.0], [0.0, 3.1, 0.0], [-1.309509, 0.0, 5.718992]], "positions": [[1.919444, 0.0, 0.629089], [8.172444, 1.55, 0.629089], [5.866432, 0.0, 1.469781], [12.119432, 1.55, 1.469781], [9.770207, 0.0, 2.4992], [3.517207, 1.55, 2.4992], [1.426284, 0.0, 3.219793], [7.679284, 1.55, 3.219793], [5.330059, 0.0, 4.249211], [-0.922941, 1.55, 4.249211], [9.277047, 0.0, 5.089903], [3.024047, 1.55, 5.089903], [7.842774, 0.0, 1.795764], [1.589774, 1.55, 1.795764], [3.353717, 0.0, 3.923229], [9.606717, 1.55, 3.923229], [11.112011, 0.0, 1.172393], [4.859011, 1.55, 1.172393], [0.08448, 0.0, 4.546599], [6.33748, 1.55, 4.546599]]}, "structure_after_relaxing_A": {"symbols": ["O", "O", "O", "O", "O", "O", "O", "O", "O", "O", "O", "O", "In", "Al", "In", "Al", "Ga", "Ga", "Ga", "Ga"], "cell": [[12.506, 0.0, 0.0], [0.0, 3.1, 0.0], [-1.31635, 0.0, 5.741047]], "positions": [[1.743002, -0.0, 0.614191], [8.268467, 1.55, 0.57353], [5.735673, -0.0, 1.474357], [12.134941, 1.55, 1.457452], [9.924796, 0.0, 2.63028], [3.334997, 1.55, 2.313171], [1.264854, -0.0, 3.110767], [7.854653, 1.55, 3.427876], [5.453976, 0.0, 4.26669], [-0.945291, 1.55, 4.283596], [9.446648, 0.0, 5.126857], [2.921182, 1.55, 5.167517], [7.864713, -0.0, 1.898468], [1.452796, 1.55, 1.71439], [3.324937, 0.0, 3.842579], [9.736854, 1.55, 4.026658], [11.163869, 0.0, 1.202485], [4.776289, 1.55, 1.145499], [0.02578, -0.0, 4.538562], [6.413361, 1.55, 4.595549]]}}, {"material": "β-Al₀.₂₅In₀.₅Ga₁.₂₅O₃", "is_an_ordered_model_of_an_alloy": true, "strains_along_the_cell_vectors_in_the_plane_percent": [-0.45, -0.55], "principal_strains_in_the_plane_percent": [-0.55, -0.45], "strain_along_the_growth_percent": 0.63, "mean_bonds_A": {"In–O": 2.144, "Al–O": 1.972, "Ga–O": 2.022, "Ga–O in tetrahedra": 1.848}, "electronic_permittivity_r2scan": 3.73, "share_of_exact_exchange": 0.268, "orbitals_of_the_edges_r2scan": {"valence": {"O 2p": 0.984, "Ga 3d": 0.01}, "conduction": {"O 2s": 0.29, "O 2p": 0.053, "In 5s": 0.214, "In 5p": 0.006, "Al 3s": 0.041, "Ga 4s": 0.386, "Ga 4p": 0.01}}, "gap_eV": {"r²SCAN": 2.605, "HSE06": 3.693, "dielectric-dependent hybrid": 4.587, "that hybrid with spin–orbit coupling": 4.588}, "structure_before_relaxing_A": {"symbols": ["O", "O", "O", "O", "O", "O", "O", "O", "O", "O", "O", "O", "In", "Al", "In", "Ga", "Ga", "Ga", "Ga", "Ga"], "cell": [[12.506, 0.0, 0.0], [0.0, 3.1, 0.0], [-1.315653, 0.0, 5.75922]], "positions": [[1.918768, 0.0, 0.633514], [8.171768, 1.55, 0.633514], [5.864853, 0.0, 1.480119], [12.117853, 1.55, 1.480119], [9.767522, 0.0, 2.516779], [3.514522, 1.55, 2.516779], [1.422826, 0.0, 3.242441], [7.675826, 1.55, 3.242441], [5.325494, 0.0, 4.2791], [-0.927506, 1.55, 4.2791], [9.271579, 0.0, 5.125706], [3.018579, 1.55, 5.125706], [7.840845, 0.0, 1.808395], [1.587845, 1.55, 1.808395], [3.349502, 0.0, 3.950825], [9.602502, 1.55, 3.950825], [11.110751, 0.0, 1.18064], [4.857751, 1.55, 1.18064], [0.079596, 0.0, 4.57858], [6.332596, 1.55, 4.57858]]}, "structure_after_relaxing_A": {"symbols": ["O", "O", "O", "O", "O", "O", "O", "O", "O", "O", "O", "O", "In", "Al", "In", "Ga", "Ga", "Ga", "Ga", "Ga"], "cell": [[12.506, 0.0, 0.0], [0.0, 3.1, 0.0], [-1.315878, 0.0, 5.778204]], "positions": [[1.766427, -0.0, 0.64023], [8.247273, 1.55, 0.559453], [5.716271, -0.0, 1.463578], [12.154467, 1.55, 1.474042], [9.916868, 0.0, 2.615885], [3.342858, 1.55, 2.334126], [1.281525, -0.0, 3.130575], [7.788113, 1.55, 3.40525], [5.43518, 0.0, 4.296487], [-0.873543, 1.55, 4.331147], [9.410279, 0.0, 5.208655], [2.895329, 1.55, 5.193252], [7.846986, 0.0, 1.886554], [1.473362, 1.55, 1.7408], [3.332009, -0.0, 3.866204], [9.738613, 1.55, 4.055388], [11.187726, 0.0, 1.22991], [4.759712, 1.55, 1.136161], [0.088085, 0.0, 4.595491], [6.393677, 1.55, 4.618852]]}}], "superlattice": {"thicknesses_A": {"β-Al₀.₂₅In₀.₅Ga₁.₂₅O₃": 14.4, "β-Al₀.₅In₀.₅GaO₃": 14.4}, "atoms_held": [1, 4, 7, 10, 13, 16, 19, 21, 23, 25, 26, 28, 31, 34, 37, 39, 41, 44, 46, 48, 51, 53, 54, 56, 58, 60, 63, 66, 69, 72, 75, 78, 80, 82, 85, 88, 91, 93, 95, 98], "structure_before_relaxing_A": {"symbols": ["O", "O", "O", "O", "O", "O", "O", "O", "O", "O", "O", "O", "O", "O", "O", "O", "O", "O", "O", "O", "O", "O", "O", "O", "O", "O", "O", "O", "O", "O", "In", "In", "In", "Al", "Al", "Al", "In", "In", "Ga", "Ga", "Ga", "Ga", "Ga", "Ga", "Ga", "Ga", "Ga", "Ga", "Ga", "Ga", "O", "O", "O", "O", "O", "O", "O", "O", "O", "O", "O", "O", "O", "O", "O", "O", "O", "O", "O", "O", "O", "O", "O", "O", "O", "O", "O", "O", "O", "O", "In", "In", "Al", "Al", "In", "In", "In", "Al", "Al", "Al", "Ga", "Ga", "Ga", "Ga", "Ga", "Ga", "Ga", "Ga", "Ga", "Ga"], "cell": [[12.506, 0.0, 0.0], [0.0, 3.1, 0.0], [5.92543, 0.0, 28.798128]], "positions": [[1.766427, 0.0, 0.64023], [12.956549, 0.0, 6.418434], [11.640671, 0.0, 12.196638], [8.247273, 1.55, 0.559453], [6.931395, 1.55, 6.337657], [5.615517, 1.55, 12.115861], [5.716271, 0.0, 1.463578], [4.400393, 0.0, 7.241782], [3.084515, 0.0, 13.019986], [12.154467, 1.55, 1.474042], [10.838589, 1.55, 7.252246], [9.522711, 1.55, 13.03045], [9.916868, 0.0, 2.615885], [8.60099, 0.0, 8.394089], [7.285112, 0.0, 14.172293], [3.342858, 1.55, 2.334126], [2.02698, 1.55, 8.11233], [13.217102, 1.55, 13.890534], [1.281525, 0.0, 3.130575], [12.471647, 0.0, 8.908779], [7.788113, 1.55, 3.40525], [6.472235, 1.55, 9.183454], [5.43518, 0.0, 4.296487], [4.119302, 0.0, 10.074691], [11.632457, 1.55, 4.331147], [10.316579, 1.55, 10.109351], [9.410279, 0.0, 5.208655], [8.094401, 0.0, 10.986859], [2.895329, 1.55, 5.193252], [14.085451, 1.55, 10.971456], [7.846986, 0.0, 1.886554], [6.531108, 0.0, 7.664758], [5.21523, 0.0, 13.442962], [1.473362, 1.55, 1.7408], [12.663484, 1.55, 7.519004], [11.347606, 1.55, 13.297208], [3.332009, 0.0, 3.866204], [2.016131, 0.0, 9.644408], [9.738613, 1.55, 4.055388], [8.422735, 1.55, 9.833592], [11.187726, 0.0, 1.22991], [9.871848, 0.0, 7.008114], [8.55597, 0.0, 12.786318], [4.759712, 1.55, 1.136161], [3.443834, 1.55, 6.914365], [14.633956, 1.55, 12.692569], [12.594085, 0.0, 4.595491], [11.278207, 0.0, 10.373695], [6.393677, 1.55, 4.618852], [5.077799, 1.55, 10.397056], [10.301132, 0.0, 17.930224], [8.984782, 0.0, 23.671271], [4.320597, 1.55, 17.889563], [15.510247, 1.55, 23.63061], [14.293803, 0.0, 18.79039], [12.977453, 0.0, 24.531437], [8.187071, 1.55, 18.773485], [6.870721, 1.55, 24.514532], [5.976926, 0.0, 19.946313], [17.166576, 0.0, 25.68736], [11.893127, 1.55, 19.629204], [10.576777, 1.55, 25.370251], [11.139334, 0.0, 14.685753], [9.822984, 0.0, 20.4268], [8.506634, 0.0, 26.167847], [5.223133, 1.55, 15.002862], [16.412783, 1.55, 20.743909], [15.096433, 1.55, 26.484956], [15.328456, 0.0, 15.841676], [14.012106, 0.0, 21.582723], [12.695756, 0.0, 27.32377], [8.929189, 1.55, 15.858582], [7.612839, 1.55, 21.599629], [6.296489, 1.55, 27.340676], [6.815128, 0.0, 16.701843], [5.498778, 0.0, 22.44289], [16.688428, 0.0, 28.183937], [12.795662, 1.55, 16.742503], [11.479312, 1.55, 22.48355], [10.162962, 1.55, 28.224597], [16.422843, 0.0, 19.214501], [15.106493, 0.0, 24.955548], [10.010926, 1.55, 19.030423], [8.694576, 1.55, 24.77147], [13.199417, 0.0, 15.417565], [11.883067, 0.0, 21.158612], [10.566717, 0.0, 26.899659], [7.105334, 1.55, 15.601644], [5.788984, 1.55, 21.342691], [16.978634, 1.55, 27.083738], [7.215999, 0.0, 18.518518], [5.899649, 0.0, 24.259565], [13.334419, 1.55, 18.461532], [12.018069, 1.55, 24.202579], [9.90026, 0.0, 16.113548], [8.58391, 0.0, 21.854595], [7.26756, 0.0, 27.595642], [3.781841, 1.55, 16.170535], [14.971491, 1.55, 21.911582], [13.655141, 1.55, 27.652629]]}, "structure_after_relaxing_A": {"symbols": ["O", "O", "O", "O", "O", "O", "O", "O", "O", "O", "O", "O", "O", "O", "O", "O", "O", "O", "O", "O", "O", "O", "O", "O", "O", "O", "O", "O", "O", "O", "In", "In", "In", "Al", "Al", "Al", "In", "In", "Ga", "Ga", "Ga", "Ga", "Ga", "Ga", "Ga", "Ga", "Ga", "Ga", "Ga", "Ga", "O", "O", "O", "O", "O", "O", "O", "O", "O", "O", "O", "O", "O", "O", "O", "O", "O", "O", "O", "O", "O", "O", "O", "O", "O", "O", "O", "O", "O", "O", "In", "In", "Al", "Al", "In", "In", "In", "Al", "Al", "Al", "Ga", "Ga", "Ga", "Ga", "Ga", "Ga", "Ga", "Ga", "Ga", "Ga"], "cell": [[12.506, 0.0, 0.0], [0.0, 3.1, 0.0], [5.92543, 0.0, 28.798128]], "positions": [[1.745333, 0.0, 0.627517], [12.956549, 0.0, 6.418434], [11.637254, 0.0, 12.196194], [8.261628, 1.55, 0.570243], [6.931395, 1.55, 6.337657], [5.61445, 1.55, 12.12198], [5.723772, 0.0, 1.475359], [4.400393, 0.0, 7.241782], [3.096426, 0.0, 13.026797], [12.14045, 1.55, 1.469639], [10.838589, 1.55, 7.252246], [9.515223, 1.55, 13.027624], [9.920738, 0.0, 2.610574], [8.60099, 0.0, 8.394089], [7.289081, 0.0, 14.200427], [3.335972, 1.55, 2.330006], [2.02698, 1.55, 8.11233], [13.216902, 1.55, 13.885473], [1.276859, 0.0, 3.126071], [12.471647, 0.0, 8.908779], [7.790161, 1.55, 3.409791], [6.472235, 1.55, 9.183454], [5.432842, 0.0, 4.296759], [4.119302, 0.0, 10.074691], [11.633288, 1.55, 4.33597], [10.316579, 1.55, 10.109351], [9.410279, 0.0, 5.208655], [8.089605, 0.0, 10.989546], [2.895329, 1.55, 5.193252], [14.092679, 1.55, 10.974982], [7.850835, 0.0, 1.894908], [6.531108, 0.0, 7.664758], [5.229512, 0.0, 13.453092], [1.45964, 1.55, 1.731946], [12.663484, 1.55, 7.519004], [11.33981, 1.55, 13.292133], [3.326097, 0.0, 3.862868], [2.016131, 0.0, 9.644408], [9.743359, 1.55, 4.052475], [8.422735, 1.55, 9.833592], [11.176872, 0.0, 1.199557], [9.871848, 0.0, 7.008114], [8.542148, 0.0, 12.793777], [4.766888, 1.55, 1.151252], [3.443834, 1.55, 6.914365], [14.642733, 1.55, 12.694421], [12.594085, 0.0, 4.595491], [11.276989, 0.0, 10.372354], [6.393677, 1.55, 4.618852], [5.079355, 1.55, 10.398797], [10.300276, 0.0, 17.928655], [8.984782, 0.0, 23.671271], [4.321328, 1.55, 17.886816], [15.510247, 1.55, 23.63061], [14.293803, 0.0, 18.79039], [12.978786, 0.0, 24.528678], [8.187071, 1.55, 18.773485], [6.870725, 1.55, 24.514043], [5.976926, 0.0, 19.946313], [17.169719, 0.0, 25.68822], [11.893127, 1.55, 19.629204], [10.577602, 1.55, 25.371559], [11.143976, 0.0, 14.686991], [9.822984, 0.0, 20.4268], [8.507246, 0.0, 26.169816], [5.224134, 1.55, 14.988764], [16.412783, 1.55, 20.743909], [15.099246, 1.55, 26.485831], [15.336935, 0.0, 15.832044], [14.012106, 0.0, 21.582723], [12.694384, 0.0, 27.31883], [8.928053, 1.55, 15.851833], [7.612839, 1.55, 21.599629], [6.304533, 1.55, 27.346758], [6.813265, 0.0, 16.699691], [5.498778, 0.0, 22.44289], [16.698382, 0.0, 28.18322], [12.803406, 1.55, 16.739473], [11.479312, 1.55, 22.48355], [10.157086, 1.55, 28.226905], [16.422843, 0.0, 19.214501], [15.107813, 0.0, 24.957661], [10.010926, 1.55, 19.030423], [8.694533, 1.55, 24.77387], [13.209906, 0.0, 15.414236], [11.883067, 0.0, 21.158612], [10.567157, 0.0, 26.903003], [7.100755, 1.55, 15.598703], [5.788984, 1.55, 21.342691], [16.985331, 1.55, 27.084111], [7.215231, 0.0, 18.518519], [5.899649, 0.0, 24.259565], [13.334514, 1.55, 18.461458], [12.018069, 1.55, 24.202579], [9.901486, 0.0, 16.112288], [8.58391, 0.0, 21.854595], [7.275071, 0.0, 27.606269], [3.788541, 1.55, 16.165246], [14.971491, 1.55, 21.911582], [13.653812, 1.55, 27.649788]]}}, "run_times": ["r²SCAN relaxation of a strained layer in the DFT code, 2 runs (20 atoms): 32 to 44 s each on 16 vCPUs (AMD EPYC, Intel Xeon).", "r²SCAN bands and permittivity of a strained layer in the DFT code, 2 runs (20 atoms): 85 to 148 s each on 16 vCPUs (AMD EPYC).", "r²SCAN, HSE06, dielectric-dependent hybrid and spin–orbit levels of a strained layer in the DFT code, 2 runs (20 atoms): 80 to 142 s each on 16 vCPUs (AMD EPYC).", "r²SCAN relaxation of the superlattice (100 atoms): 103 s on 16 vCPUs (AMD EPYC)."]}